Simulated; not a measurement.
{"formula": "Sr2TmReO6", "space_group": "Fm-3m", "property": "plasma frequency and Fermi velocity", "method": {"name": "r²SCAN", "program": "Our DFT code and BoltzTraP2 26.3.1", "known_error": "In our tests on 28 metals, its plasma frequencies missed the measured ones by 13% in the median and were mostly too high, most of all in the magnets Fe and FeSn, at 1.7 and 2.6 times the measured."}, "notes": ["BoltzTraP2 interpolated the bands from 364 irreducible k-points. The sums over the Fermi surface are at 300 K, without spin–orbit coupling. The plasma frequency is Drude's, unscreened. All electrons are taken to have one mean free path λ, which isn't calculated. Correlations that make electrons heavier are left out.", "These are the figures of the magnetic order that is given, and can change much with that order.", "The remaining notes are on the crystal's structure and ground state.", "Tm is calculated as trivalent, with its 4f electrons held in the core, so their moment and levels are left out. Its PAW file is pslibrary's, regenerated with an added f projector that was set by agreement with VASP.", "Without a U, r²SCAN can turn an insulating oxide or halide with moments into a metal.", "r²SCAN can give a metal moments that are too large, or that the real one lacks, and can choose the wrong order."], "caution": "The crystal's structure or ground state is in some doubt; see the notes after the results.", "values": {"plasma_frequency_eV": 2.04, "rms_fermi_velocity_1e5_m_per_s": 2.62, "resistivity_times_mean_free_path_1e-16_ohm_m2": 32.1, "spin_polarisation_of_current_percent": 100}, "structure": {"cell": {"a": 8.2}, "sites": [["Sr", "8c", 0.25, 0.25, 0.25], ["Tm", "4a", 0, 0, 0], ["Re", "4b", 0.5, 0.5, 0.5], ["O", "24e", 0.2624, 0, 0]], "relaxed_in": "r²SCAN", "starting_structure": "a calculated one from the Materials Project"}, "ground_state": {"method": "r²SCAN", "program": "our DFT code", "energy_above_hull_meV_per_atom": 35, "magnetic_order_without_4f_moments": "ferromagnetic", "kind_of_order_is_decided_in_this_method": false}, "notes_on_the_results": {"notes": ["The mean plasma frequency is 2.04 eV for the majority spin and 0.00 eV for the minority spin, which add in squares. In these sums the two spins have 0.32 and 0.00 states per eV and atom. With one relaxation time, the current's spin polarisation is 100%, in favour of the majority spin.", "The remaining notes are on the crystal's structure and ground state.", "The magnetic order is undecided, since the lowest states are too close to rank with confidence.", "The Re ions lie on a symmetry axis and, by a rough count from the net moment, may have their d level partly filled. Uniform strains that split it led to no clearly lower state, but no run started from a Jahn–Teller distortion that alternates from ion to ion. So r²SCAN could have missed a gap that needs such a distortion, or an order of the orbitals or charges.", "The ground state leaves out spin–orbit coupling, which is strong on Re, and can change or remove the moments, and with them the order and any gap."]}, "run_times": {"this_property": ["Our DFT code, r²SCAN single point with band energies (10 atoms, 9×9×9 k-mesh, bands at 29 k-points, spin-polarised): 25 s on 4 vCPUs (AMD EPYC).", "Our DFT code, r²SCAN single point with band energies, 6 runs (10 atoms, 9×9×9 k-mesh, spin-polarised): from 10 s (bands at 72 k-points) to 22 s (bands at 320 k-points) on 16 vCPUs (AMD EPYC), summing to 1.8 min.", "BoltzTraP2, band interpolation and Boltzmann transport, 4 runs (10 atoms, 3 bands): from 3 s (29 irreducible k-points) to 4 s (364 irreducible k-points) on 4 vCPUs (Intel Xeon), summing to 13 s.", "Together these used 31 vCPU-minutes."]}}